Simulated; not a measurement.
{"material": "amorphous Hf₆₉Ta₃₁ oxide", "family": "amorphous high-κ oxides", "design": {"base": "Hf", "second": "Ta", "second_percent": 31, "third": null, "third_percent": 0, "fourth": null, "fourth_percent": 0, "nitrogen": 0}, "nominal_atomic_percent": {"Hf": 21.87, "O": 68.3, "Ta": 9.83}, "method": "One cell of this glass, which learned potentials quenched from the melt and DFT then relaxed. One cell's values scatter about the glass's. Springs kept the hot anions from pairing. So fast a quench leaves more disorder than a real glass has, and the composition may really crystallise or unmix. VASP then calculated the cells in r²SCAN+rVV10 at one k-point, without spin. A cell counts as relaxed if no force is over 0.15 eV/Å. A learned potential proposes how the ions follow a strain or a field, and directions in which it slides are pinned. That can leave one cell's modulus a fifth too high. The moduli are Voigt's averages, an upper bound. Neighbours are counted within 1.32 times the cation's usual distance to its three nearest anions, and their means are over the cations. The mean bond length averages each kind of bond's median. The formation energy is from the elements' crystals and molecules, whose runs had their own cutoff and k-meshes, with no correction. The electrons' responses are plain r²SCAN's. The spectrum is of independent electrons on a finer mesh, with the empty bands raised by HSE06's shift. Tauc's line is fitted where α is 30,000 to 200,000 per cm, and no gap is given where it ends well below the cells' lowest transitions. The index is at 633 nm, from ε∞ in a finite field, with that spectrum's dispersion.", "check_against_measurements": {"summary": "Against measurements on dense films and bulk glasses of oxides and oxynitrides, this method's mean error, and its root-mean-square error in a change, were: density 1% low and 5% (45 cases); Young's modulus 18% low and 21% (29 cases); index 1% high and 3% (34 cases); dielectric constant κ 3% low and 37% (76 cases); Tauc gap 13% low and 23% (31 cases, and 1 with no value). Over amorphous materials of all sorts, they were 1% high and 2% for 50 bond lengths, and 1% high and 13% for 53 coordination numbers. No formation energy or thermal conductivity was compared.", "properties": {"density": {"bar": "met", "least_change_taken_as_resolved": "12%"}, "Young's modulus": {"bar": "missed, with an error in a change of 21% (23% among films), against a bar of 11% and 64% for predicting no change", "least_change_taken_as_resolved": "26%"}, "refractive index": {"bar": "missed, with an error in a change of 4.1% among films, against a bar of 3.5% and 19% for predicting no change", "least_change_taken_as_resolved": "7%"}, "dielectric constant κ": {"bar": "missed, with an error in a change of 37% (45% among films), against a bar of 15% and 90% for predicting no change", "least_change_taken_as_resolved": "57%"}, "Tauc gap": {"bar": "missed, with an error in a change of 23%, against a bar of 9% and 39% for predicting no change", "least_change_taken_as_resolved": "26%"}, "mean bond length": {"bar": "missed, with an error in a change of 2.7% among films, against a bar of 2% and 22% for predicting no change", "least_change_taken_as_resolved": "4%"}, "mean coordination number": {"bar": "missed, with an error in a change of 13% (15% among films), against a bar of 10% and 69% for predicting no change", "least_change_taken_as_resolved": "17%"}}}, "atoms_in_the_cell": {"Hf": 22, "O": 69, "Ta": 10}, "density_g_per_cm3": 8.982, "youngs_modulus_gpa": 133.368, "mean_coordination": 6.219, "mean_bond_length_angstrom": 2.071, "formation_energy_ev_per_atom": -3.491, "bulk_modulus_gpa": 119.978, "shear_modulus_gpa": 50.721, "failures": [], "structure_from_the_learned_potential": {"cubic_cell_side_angstrom": 10.846, "positions_angstrom": {"Hf": [[9.904, 6.66, 5.551], [7.595, 3.818, 4.097], [9.967, 9.706, 3.441], [7.526, 8.333, 9.532], [1.215, 2.346, 0.018], [4.898, 5.233, 1.998], [10.201, 7.64, 0.623], [10.097, 2.016, 4.354], [3.431, 3.508, 8.895], [7.099, 2.816, 7.062], [8.947, 3.383, 0.605], [2.04, 3.094, 5.43], [4.448, 1.69, 0.614], [1.893, 7.745, 2.954], [10.673, 4.997, 2.719], [2.472, 6.258, 10.722], [2.256, 9.738, 10.454], [4.566, 7.805, 8.247], [5.659, 10.783, 6.988], [2.067, 0.362, 2.51], [4.8, 8.835, 1.191], [2.272, 9.107, 5.944]], "O": [[9.378, 8.607, 5.152], [5.368, 9.03, 3.152], [2.325, 0.156, 6.294], [4.132, 10.501, 0.08], [2.136, 4.189, 10.358], [0.538, 6.078, 9.039], [0.052, 3.557, 1.201], [0.718, 7.612, 6.358], [8.976, 5.582, 4.041], [4.545, 5.366, 10.807], [0.934, 6.206, 1.409], [1.157, 0.227, 0.578], [0.414, 1.953, 5.974], [1.876, 10.365, 8.676], [0.599, 3.682, 4.091], [3.342, 8.044, 4.519], [9.074, 3.175, 2.833], [2.343, 2.668, 7.421], [9.04, 9.259, 10.718], [6.854, 7.171, 4.322], [2.606, 7.93, 7.661], [0.403, 1.829, 9.091], [10.427, 10.6, 7.191], [7.643, 0.701, 7.082], [5.194, 3.076, 9.976], [4.645, 3.267, 2.127], [4.96, 0.489, 5.171], [3.401, 6.754, 1.786], [3.08, 5.817, 8.695], [0.134, 0.716, 3.07], [9.212, 0.26, 4.848], [6.191, 6.737, 9.161], [1.185, 9.403, 4.192], [8.473, 10.73, 2.404], [8.627, 2.884, 5.614], [8.447, 8.95, 7.934], [4.116, 3.255, 5.201], [5.866, 9.321, 8.538], [6.488, 2.245, 3.833], [9.728, 4.022, 9.735], [6.431, 1.126, 0.762], [8.969, 6.795, 9.769], [5.125, 6.85, 6.426], [8.659, 6.311, 7.069], [2.817, 9.307, 1.87], [3.036, 1.816, 9.905], [6.471, 4.296, 5.75], [6.772, 9.474, 5.715], [7.63, 4.192, 8.384], [0.285, 8.742, 2.031], [7.254, 4.422, 0.148], [4.356, 9.199, 6.52], [2.508, 2.045, 1.521], [6.154, 7.057, 1.533], [0.574, 6.483, 3.961], [2.65, 5.118, 6.153], [4.583, 5.612, 4.034], [5.446, 1.83, 7.533], [5.007, 4.466, 7.841], [6.598, 9.352, 0.272], [4.297, 0.585, 2.48], [3.788, 8.007, 10.249], [8.792, 8.198, 2.405], [1.178, 8.002, 10.525], [8.994, 1.487, 0.087], [9.179, 5.872, 1.486], [2.594, 1.67, 4.096], [0.002, 5.165, 6.83], [6.814, 4.918, 2.637]], "Ta": [[9.581, 5.445, 8.524], [4.679, 5.069, 5.805], [7.922, 0.018, 0.704], [1.614, 6.234, 7.443], [8.781, 10.057, 6.467], [7.656, 6.736, 2.652], [6.089, 4.781, 9.611], [4.653, 1.775, 3.9], [5.419, 8.357, 4.869], [1.08, 0.905, 7.619]]}}, "structure_relaxed_by_dft": {"cubic_cell_side_angstrom": 10.814, "positions_angstrom": {"Hf": [[9.859, 6.659, 5.555], [7.574, 3.826, 4.112], [9.926, 9.682, 3.42], [7.518, 8.325, 9.504], [1.173, 2.327, 0.031], [4.881, 5.208, 1.983], [10.175, 7.599, 0.634], [10.062, 2.009, 4.326], [3.403, 3.505, 8.86], [7.087, 2.805, 7.048], [8.917, 3.43, 0.653], [2.065, 3.027, 5.393], [4.433, 1.664, 0.561], [1.894, 7.726, 2.966], [10.651, 4.982, 2.744], [2.44, 6.221, 10.702], [2.246, 9.689, 10.388], [4.565, 7.776, 8.24], [5.606, 10.77, 6.981], [2.039, 0.313, 2.489], [4.813, 8.858, 1.183], [2.247, 9.126, 5.976]], "O": [[9.332, 8.588, 5.122], [5.334, 8.981, 3.153], [2.41, 0.23, 6.313], [4.117, 10.475, 0.015], [2.124, 4.163, 10.348], [0.537, 6.047, 9.023], [0.073, 3.572, 1.225], [0.699, 7.614, 6.368], [8.944, 5.575, 4.048], [4.524, 5.358, 10.763], [0.897, 6.203, 1.418], [1.155, 0.202, 0.561], [0.424, 1.913, 5.928], [1.789, 10.241, 8.594], [0.64, 3.669, 4.087], [3.311, 8.038, 4.549], [9.071, 3.201, 2.852], [2.286, 2.699, 7.406], [9.032, 9.26, 10.689], [6.845, 7.165, 4.323], [2.617, 7.882, 7.641], [0.366, 1.804, 9.064], [10.404, 10.564, 7.1], [7.601, 0.713, 7.079], [5.161, 3.068, 9.928], [4.63, 3.234, 2.115], [4.993, 0.452, 5.118], [3.343, 6.662, 1.809], [3.064, 5.788, 8.676], [0.11, 0.716, 3.024], [9.153, 0.276, 4.814], [6.185, 6.727, 9.137], [1.203, 9.434, 4.187], [8.397, 10.674, 2.417], [8.611, 2.876, 5.612], [8.461, 8.941, 7.927], [4.131, 3.225, 5.144], [5.865, 9.298, 8.516], [6.499, 2.238, 3.797], [9.7, 4.002, 9.732], [6.448, 1.155, 0.678], [8.955, 6.783, 9.775], [5.115, 6.833, 6.401], [8.605, 6.329, 7.075], [2.823, 9.253, 1.837], [2.995, 1.801, 9.838], [6.454, 4.288, 5.747], [6.755, 9.437, 5.745], [7.618, 4.196, 8.364], [0.308, 8.739, 2.034], [7.204, 4.421, 0.165], [4.328, 9.178, 6.53], [2.51, 2.003, 1.493], [6.119, 7.043, 1.52], [0.565, 6.489, 3.974], [2.636, 5.085, 6.123], [4.587, 5.612, 4.015], [5.391, 1.861, 7.484], [4.985, 4.48, 7.81], [6.595, 9.351, 0.274], [4.332, 0.525, 2.409], [3.781, 7.979, 10.234], [8.802, 8.146, 2.361], [1.171, 7.961, 10.497], [9.092, 1.517, 0.191], [9.134, 5.8, 1.488], [2.616, 1.613, 4.039], [10.784, 5.152, 6.816], [6.792, 4.903, 2.634]], "Ta": [[9.535, 5.422, 8.507], [4.648, 5.042, 5.792], [7.956, 0.045, 0.686], [1.604, 6.209, 7.42], [8.72, 10.031, 6.425], [7.622, 6.713, 2.65], [6.057, 4.78, 9.586], [4.668, 1.736, 3.828], [5.384, 8.334, 4.884], [1.061, 0.907, 7.592]]}}, "run_times": ["melt and quench on the learned potential PET-MAD-S 1.6 (101 atoms): 3,814 s on 4 vCPUs (Intel Xeon).", "r²SCAN+rVV10 relaxation in VASP, 6 runs (101 atoms): 388 to 1,785 s each on 16 vCPUs (AMD EPYC, Intel Xeon).", "r²SCAN response to a field in VASP, 4 runs (101 atoms): 1,856 to 2,283 s each on 16 vCPUs (AMD EPYC).", "r²SCAN+rVV10 force constants in VASP, 4 runs (101 atoms): 551 to 1,343 s each on 16 vCPUs (AMD EPYC).", "r²SCAN+rVV10 elastic constants in VASP, 6 runs (101 atoms): 917 to 1,680 s each on 16 vCPUs (AMD EPYC, Intel Xeon).", "HSE06 levels in VASP, 4 runs (101 atoms): 303 to 345 s each on 16 vCPUs (AMD EPYC).", "r²SCAN optical spectrum in VASP, 4 runs (101 atoms): 822 to 1,110 s each on 16 vCPUs (AMD EPYC).", "melt and quench on the learned potential PET-MAD-S 1.6 (with VASP's single points, to correct its pressure), 5 runs (101 atoms): 4,919 to 8,548 s each on 4 vCPUs (AMD EPYC)."]}